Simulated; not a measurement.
{"formula": "Ba2ScVO6", "space_group": "Fm-3m", "property": "phonon spectrum", "method": {"name": "harmonic phonons by finite displacements in r²SCAN", "program": "The DFT code for the forces and phonopy 4.13 for the interpolation, with our own scripts for the force constants and sums", "known_error": "In our tests of r²SCAN on insulators without moments, the highest optical frequency at Γ, without any longitudinal shift, was typically 1.3% from the measured one (91 crystals) and the entropy at 298 K 1.2% (62), with nine in ten within about 6 and 4%, but one soft polar mode was 30% too low."}, "notes": ["The force constants are from frozen waves at 6 distinct wavevectors, on a superlattice that is at least 16 Å across.", "The LO–TO splitting is from Born charges and ε∞ found by perturbation theory with r²SCAN.", "The sums over the modes are given whether or not the crystal survives to each temperature, and leave out anharmonicity and thermal expansion.", "An instability between the calculated wavevectors could be missed, as could a weak one to a uniform strain.", "The Debye temperature is that of a Debye spectrum with the same mean frequency, and can lie far from the usual one, which rests on the sound waves.", "The dispersion's lines are in the reciprocal axes of the conventional cell, and run from Γ up to the wave that doubles the primitive cell. A point with * is interpolated, which is least sure for the lowest branches, and can make a real mode imaginary. At ζ = 0 the longitudinal modes have their shift for that direction.", "The remaining notes are on the crystal's structure and ground state.", "The gap in r²SCAN is typically 20 to 30% too narrow, by our tests."], "values": {"has_imaginary_modes": false, "highest_frequency_cm-1": 755, "optical_frequencies_at_gamma_cm-1": [29, 29, 29, 128, 128, 128, 166, 166, 166, 168, 168, 168, 277, 277, 277, 378, 378, 387, 387, 387, 439, 439, 439, 489, 489, 489, 755], "frequencies_at_zone_boundary_cm-1": {"X": [32, 32, 102, 103, 103, 104, 124, 124, 148, 191, 193, 193, 265, 276, 276, 283, 283, 317, 399, 399, 402, 405, 424, 424, 468, 468, 478, 530, 640, 727], "L": [96, 96, 101, 101, 101, 112, 196, 196, 210, 210, 217, 253, 259, 259, 260, 278, 278, 295, 338, 338, 404, 404, 443, 443, 470, 470, 480, 489, 701, 730]}, "dispersion_cm-1": {"(ζ, 0, 0)": {"ζ = 0": [0, 0, 0, 29, 29, 128, 128, 128, 166, 166, 166, 168, 168, 168, 277, 277, 277, 374, 378, 378, 387, 387, 439, 439, 439, 470, 489, 489, 666, 755], "ζ = 1/2": [34, 34, 86, 86, 114, 116, 129, 129, 173, 173, 180, 213, 213, 221, 263, 293, 293, 299, 388, 388, 391, 403, 436, 436, 459, 479, 479, 495, 664, 743], "ζ = 1": [32, 32, 102, 103, 103, 104, 124, 124, 148, 191, 193, 193, 265, 276, 276, 283, 283, 317, 399, 399, 402, 405, 424, 424, 468, 468, 478, 530, 640, 727]}, "(ζ, ζ, 0)": {"ζ = 0": [0, 0, 0, 29, 29, 128, 128, 128, 166, 166, 166, 168, 168, 168, 277, 277, 277, 374, 378, 378, 387, 387, 439, 439, 439, 470, 489, 489, 666, 755], "ζ = 1/2": [57, 80, 97, 106, 116, 121, 127, 197, 210, 216, 217, 221, 231, 253, 266, 286, 298, 308, 333, 380, 382, 422, 425, 443, 464, 475, 487, 494, 682, 732], "ζ = 1": [32, 32, 102, 103, 103, 104, 124, 124, 148, 191, 193, 193, 265, 276, 276, 283, 283, 317, 399, 399, 402, 405, 424, 424, 468, 468, 478, 530, 640, 727]}, "(ζ, ζ, ζ)": {"ζ = 0": [0, 0, 0, 29, 29, 128, 128, 128, 166, 166, 166, 168, 168, 168, 277, 277, 277, 374, 378, 378, 387, 387, 439, 439, 439, 470, 489, 489, 666, 755], "ζ = 1/4*": [60, 60, 102, 116, 117, 117, 145, 145, 184, 185, 185, 190, 195, 195, 269, 303, 303, 345, 345, 349, 401, 401, 436, 436, 458, 483, 483, 483, 671, 748], "ζ = 1/2": [96, 96, 101, 101, 101, 112, 196, 196, 210, 210, 217, 253, 259, 259, 260, 278, 278, 295, 338, 338, 404, 404, 443, 443, 470, 470, 480, 489, 701, 730]}}, "density_of_states": {"bin_width_cm-1": 40, "percent_of_modes": [0, 4, 15, 5, 8, 11, 8, 7, 4, 7, 9, 9, 6, 0, 0, 0, 2, 1, 3]}, "mean_frequency_cm-1": 302, "mean_frequency_by_element_cm-1": {"Ba": 113, "Sc": 252, "V": 289, "O": 376}, "debye_temperature_of_the_mean_frequency_K": 580, "widest_gap_cm-1": 110, "branch_groups": [{"branches": 28, "range_cm-1": [0, 530], "kinetic_energy_percent": {"O": 58, "Ba": 21, "Sc": 11, "V": 10}}, {"branches": 1, "range_cm-1": [640, 701], "kinetic_energy_percent": {"O": 89}}, {"branches": 1, "range_cm-1": [722, 755], "kinetic_energy_percent": {"O": 98}}], "zero_point_energy_meV_per_atom": 56.2, "vibrational_free_energy_meV_per_atom": {"50 K": 56, "100 K": 54, "200 K": 43, "298 K": 23, "600 K": -74, "1000 K": -260}, "vibrational_entropy_J_per_K_mol_atoms": {"50 K": 1.7, "100 K": 6.1, "200 K": 15.2, "298 K": 22.7, "600 K": 38.3, "1000 K": 50.6}, "isochoric_heat_capacity_J_per_K_mol_atoms": {"50 K": 3.7, "100 K": 9.4, "200 K": 16.9, "298 K": 20.4, "600 K": 23.6, "1000 K": 24.4}, "isochoric_specific_heat_at_298_K_J_per_g_K": 0.437, "mean_on_site_force_constant_N_per_m": {"Ba": 126, "Sc": 208, "V": 319, "O": 155}, "rms_displacement_along_one_axis_at_298_K_Å": {"Ba": 0.077, "Sc": 0.092, "V": 0.086, "O": 0.082}, "rms_displacement_along_one_axis_at_0_K_Å": {"Ba": 0.035, "Sc": 0.046, "V": 0.042, "O": 0.058}}, "structure": {"cell": {"a": 8.047}, "sites": [["Ba", "8c", 0.25, 0.25, 0.25], ["Sc", "4a", 0, 0, 0], ["V", "4b", 0.5, 0.5, 0.5], ["O", "24e", 0.2638, 0, 0]], "relaxed_in": "r²SCAN", "starting_structure": "a calculated one from the Alexandria database"}, "ground_state": {"method": "r²SCAN", "program": "dft", "energy_above_hull_meV_per_atom": 83, "magnetic_order": "none"}, "notes_on_the_results": {"notes": ["The optical frequencies at Γ are without the shift of the longitudinal modes, which takes none above the highest.", "The zone's boundary is listed only where a wave doubles the cell. The softest mode there has 36% of its kinetic energy on Ba, 33% on V, 21% on Sc and 11% on O, and moves the atoms mostly across the wavevector. V moves furthest."]}, "run_times": {"this_property": ["r²SCAN single point (10 atoms, 256 k-points): 12 s on 4 vCPUs (Intel Xeon).", "r²SCAN single point, 24 runs: from 7 s (10 atoms, 256 k-points) to 86 s (40 atoms, 64 k-points) on 16 vCPUs, summing to 11 min.", "r²SCAN DFPT permittivity and Born charges with their ground state (10 atoms, 5×5×5 k-mesh, further k-points of its own for the field's response): 33 s on 4 vCPUs (Intel Xeon).", "phonopy, phonon spectrum and thermal properties from given force constants (10 atoms): 3 s on 4 vCPUs (AMD EPYC).", "phonopy, phonon density of states from given force constants (10 atoms): 3 s on 4 vCPUs (AMD EPYC).", "phonopy, phonon dispersion from given force constants (10 atoms): 3 s on 4 vCPUs (AMD EPYC).", "Together these used 3.0 vCPU-hours."]}}